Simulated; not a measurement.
{"formula": "Pd8AuZn2", "space_group": "C2/m", "property": "orbital make-up of the electronic states", "method": {"name": "r²SCAN, with Löwdin's projections of the states", "program": "our DFT code", "known_error": "In our tests on 61 crystals, our DFT code and VASP agreed within 0.05 eV on a centre and 1 point on a share nine times in ten, but another choice of orbitals often changes a share by 10 to 60% of itself, and typically moves a centre by 0.1 eV, or by 0.3 for an early metal's d and 0.7 for a metal's p."}, "notes": ["Our DFT code projects the states on free atoms' orbitals, made orthogonal by Löwdin's method, and our own script averages over energy, so counts and shares are approximate.", "A shell's centre is the mean energy of the middle 80% of its filled states, over all its element's atoms, and its marks are the means around their 10% and 90% points. Its count includes its share of the bonds, so a formally empty shell has one too.", "In our tests against measurement (in arXiv:1505.05245 and arXiv:2007.11150), r²SCAN put the d states of Zn and Cd 1.6 to 3.2 eV too high.", "Energies are from the Fermi level, and states are counted down to −12 eV, or −17 for Zn 3d. A shell may have gaps between its marks, so its centre is a mean and needn't be a level. Weight in a distant band can pull a mark far out, and the centre too.", "Densities of states are of both spins, and are converged to about 5%, except beside narrow peaks and in dips. Those at the Fermi level are averaged over about 0.1 eV, so beside a steep edge they take in its tail.", "The rest of the states lies in shells that aren't named, such as most elements' outer s, or in no orbital, as between the atoms. Most metals' empty p shells aren't projected on, so their neighbours' counts and shares take in part of that weight.", "These states are calculated without spin–orbit coupling, which would split Au 5d."], "structure": {"cell": {"a": 13.821, "b": 3.958, "c": 6.288, "beta": 108.24}, "sites": [["Pd", "4i", 0.1, 0, 0.4655], ["Pd", "4i", 0.1822, 0, 0.9177], ["Pd", "4i", 0.3536, 0, 0.7939], ["Pd", "4i", 0.4531, 0, 0.2737], ["Au", "2a", 0, 0, 0], ["Zn", "4i", 0.2756, 0, 0.3527]], "relaxed_in": "r²SCAN", "starting_structure": "a calculated one from the Alexandria database"}, "values": {"filled_shells": {"Pd 4d": {"electrons_per_atom": 9.4, "centre_eV": -2.41, "lower_mark_eV": -4.6, "upper_mark_eV": -0.6}, "Au 5d": {"electrons_per_atom": 9.7, "centre_eV": -4.05, "lower_mark_eV": -5.2, "upper_mark_eV": -1.3}, "Zn 3d": {"electrons_per_atom": 10.0, "centre_eV": -6.95, "lower_mark_eV": -7.1, "upper_mark_eV": -6.2}}, "states_at_the_fermi_level_per_eV_per_atom": 0.69, "mean_states_per_eV_per_atom_in_ranges_from_the_fermi_level": {"−1.5 to 0 eV": 1.57, "−0.3 to 0 eV": 1.06, "0 to 0.3 eV": 0.44, "0 to 1.5 eV": 0.31}, "shares_at_the_fermi_level_percent": {"Pd 4d": 84, "Au 5d": 3, "the rest": 13}, "states_at_the_fermi_level_per_eV_per_atom_of_its_element": {"Pd 4d": 0.8, "Au 5d": 0.23, "Zn 3d": 0.007}}, "ground_state": {"method": "r²SCAN", "program": "our DFT code", "energy_above_hull_meV_per_atom": 4, "magnetic_order": "none"}, "notes_on_the_results": {"notes": ["Within 1.5 eV of the Fermi level the density of states, per eV and atom and averaged over about 0.1 eV, is highest (1.91) at −1.30 eV. Within 1.5 eV of the Fermi level it is lowest (0.25) at +0.90 eV."]}, "run_times": {"this_property": ["Our DFT code, r²SCAN single point with density of states (11 atoms, 486 k-points, 3,179-point k-mesh for the density of states): 81 s on 16 vCPUs (AMD EPYC)."]}}